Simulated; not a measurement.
{"material": "amorphous Hf₅₈La₂₇Al₁₅ oxide", "family": "amorphous high-κ oxides", "design": {"base": "Hf", "second": "Al", "second_percent": 15, "third": "La", "third_percent": 27, "fourth": null, "fourth_percent": 0, "nitrogen": 0}, "nominal_atomic_percent": {"Al": 5.38, "Hf": 20.79, "La": 9.68, "O": 64.16}, "method": "One cell of this glass, which learned potentials quenched from the melt and DFT then relaxed. One cell's values scatter about the glass's. Springs kept the hot anions from pairing. So fast a quench leaves more disorder than a real glass has, and the composition may really crystallise or unmix. VASP then calculated the cells in r²SCAN+rVV10 at one k-point, without spin. A cell counts as relaxed if no force is over 0.15 eV/Å. A learned potential proposes how the ions follow a strain or a field, and directions in which it slides are pinned. That can leave one cell's modulus a fifth too high. The moduli are Voigt's averages, an upper bound. Neighbours are counted within 1.32 times the cation's usual distance to its three nearest anions, and their means are over the cations. The mean bond length averages each kind of bond's median. The formation energy is from the elements' crystals and molecules, whose runs had their own cutoff and k-meshes, with no correction. The electrons' responses are plain r²SCAN's. The spectrum is of independent electrons on a finer mesh, with the empty bands raised by HSE06's shift. Tauc's line is fitted where α is 30,000 to 200,000 per cm, and no gap is given where it ends well below the cells' lowest transitions. The index is at 633 nm, from ε∞ in a finite field, with that spectrum's dispersion.", "check_against_measurements": {"summary": "Against measurements on dense films and bulk glasses of oxides and oxynitrides, this method's mean error, and its root-mean-square error in a change, were: density 1% low and 5% (45 cases); Young's modulus 18% low and 21% (29 cases); index 1% high and 3% (34 cases); dielectric constant κ 3% low and 37% (76 cases); Tauc gap 13% low and 23% (31 cases, and 1 with no value). Over amorphous materials of all sorts, they were 1% high and 2% for 50 bond lengths, and 1% high and 13% for 53 coordination numbers. No formation energy or thermal conductivity was compared.", "properties": {"density": {"bar": "met", "least_change_taken_as_resolved": "12%"}, "Young's modulus": {"bar": "missed, with an error in a change of 21% (23% among films), against a bar of 11% and 64% for predicting no change", "least_change_taken_as_resolved": "26%"}, "refractive index": {"bar": "missed, with an error in a change of 4.1% among films, against a bar of 3.5% and 19% for predicting no change", "least_change_taken_as_resolved": "7%"}, "dielectric constant κ": {"bar": "missed, with an error in a change of 37% (45% among films), against a bar of 15% and 90% for predicting no change", "least_change_taken_as_resolved": "57%"}, "Tauc gap": {"bar": "missed, with an error in a change of 23%, against a bar of 9% and 39% for predicting no change", "least_change_taken_as_resolved": "26%"}, "mean bond length": {"bar": "missed, with an error in a change of 2.7% among films, against a bar of 2% and 22% for predicting no change", "least_change_taken_as_resolved": "4%"}, "mean coordination number": {"bar": "missed, with an error in a change of 13% (15% among films), against a bar of 10% and 69% for predicting no change", "least_change_taken_as_resolved": "17%"}}}, "atoms_in_the_cell": {"Al": 6, "Hf": 21, "La": 10, "O": 66}, "density_g_per_cm3": 7.613, "youngs_modulus_gpa": 124.982, "mean_coordination": 6.162, "mean_bond_length_angstrom": 2.19, "formation_energy_ev_per_atom": -3.676, "static_dielectric_constant": 18.728, "refractive_index": 2.016, "tauc_gap_ev": 5.629, "bulk_modulus_gpa": 110.132, "shear_modulus_gpa": 47.672, "electronic_dielectric_constant": 3.957, "hse06_gap_between_levels_at_gamma_ev": 5.548, "failures": [], "structure_from_the_learned_potential": {"cubic_cell_side_angstrom": 11.179, "positions_angstrom": {"Al": [[1.181, 0.433, 10.133], [3.816, 2.46, 5.616], [7.925, 3.923, 0.338], [4.938, 3.358, 8.241], [10.995, 4.818, 10.143], [1.958, 0.885, 3.875]], "Hf": [[3.398, 9.007, 9.861], [4.781, 3.852, 2.775], [3.033, 7.052, 2.539], [7.236, 1.033, 8.601], [2.814, 10.2, 1.547], [2.12, 4.163, 8.396], [6.265, 8.944, 4.88], [7.2, 3.523, 5.668], [3.474, 10.212, 6.456], [7.912, 4.556, 8.457], [0.683, 8.206, 0.168], [10.173, 9.574, 2.581], [1.465, 8.441, 4.816], [10.405, 5.847, 2.169], [9.05, 0.748, 0.078], [6.993, 6.176, 2.477], [0.886, 1.203, 6.614], [8.606, 0.045, 5.191], [5.474, 0.788, 3.788], [1.552, 2.617, 0.795], [0.922, 7.141, 7.755]], "La": [[9.228, 6.961, 5.568], [4.86, 1.667, 11.12], [9.969, 2.524, 3.146], [9.867, 10.006, 8.206], [1.297, 4.719, 4.958], [8.807, 7.386, 10.553], [6.436, 9.653, 1.229], [6.32, 8.478, 8.104], [5.262, 5.687, 10.719], [4.587, 6.013, 5.936]], "O": [[2.805, 8.948, 3.225], [3.622, 3.457, 7.07], [2.948, 1.057, 6.557], [1.896, 0.834, 2.114], [5.331, 1.746, 8.77], [7.236, 6.347, 9.072], [6.75, 7.281, 6.024], [4.515, 8.418, 6.02], [4.753, 7.604, 9.587], [5.742, 2.154, 2.346], [10.773, 8.644, 4.24], [0.499, 6.755, 5.755], [0.147, 3.796, 1.652], [8.525, 4.864, 6.527], [8.646, 2.446, 1.013], [4.59, 10.807, 2.395], [8.7, 6.707, 3.308], [0.963, 3.114, 7.102], [6.791, 3.759, 10.081], [6.968, 0.6, 10.742], [6.809, 7.312, 0.755], [9.842, 0.158, 3.555], [6.412, 4.765, 4.125], [7.047, 10.68, 3.673], [10.401, 4.767, 3.945], [7.86, 9.208, 9.485], [6.025, 7.955, 3.208], [11.109, 6.222, 11.17], [10.119, 7.832, 1.487], [8.685, 5.295, 1.212], [5.098, 10.673, 5.367], [2.882, 8.088, 0.746], [9.14, 0.827, 9.298], [6.401, 4.45, 1.349], [4.14, 10.006, 8.311], [2.57, 1.445, 10.589], [0.749, 9.609, 1.766], [6.016, 4.453, 7.345], [1.746, 7.81, 9.505], [11.143, 1.142, 0.084], [7.764, 2.63, 7.57], [4.572, 5.845, 2.162], [3.634, 4.062, 4.504], [5.588, 2.278, 5.41], [0.793, 0.298, 8.438], [8.227, 2.081, 4.742], [9.291, 4.395, 9.986], [0.851, 2.068, 4.583], [10.158, 7.714, 7.792], [3.556, 1.544, 4.083], [8.756, 10.287, 1.21], [1.86, 8.817, 6.772], [1.818, 10.094, 10.77], [4.374, 10.217, 0.022], [3.938, 4.121, 9.504], [1.764, 10.63, 4.96], [0.363, 5.355, 8.555], [1.201, 6.382, 2.488], [2.796, 6.755, 4.543], [3.366, 3.336, 1.387], [10.25, 0.319, 6.304], [7.514, 10.945, 7.13], [1.175, 3.701, 10.258], [2.547, 5.822, 7.332], [10.522, 9.103, 10.282], [8.295, 9.228, 5.348]]}}, "structure_relaxed_by_dft": {"cubic_cell_side_angstrom": 11.15, "positions_angstrom": {"Al": [[1.175, 0.43, 10.119], [3.793, 2.455, 5.601], [7.923, 3.906, 0.345], [4.918, 3.325, 8.222], [10.972, 4.79, 10.124], [1.948, 0.889, 3.871]], "Hf": [[3.383, 8.976, 9.827], [4.78, 3.846, 2.785], [3.054, 7.061, 2.53], [7.209, 0.984, 8.577], [2.814, 10.202, 1.533], [2.115, 4.153, 8.383], [6.239, 8.915, 4.85], [7.184, 3.507, 5.668], [3.465, 10.186, 6.449], [7.901, 4.518, 8.449], [0.693, 8.186, 0.186], [10.143, 9.532, 2.58], [1.471, 8.425, 4.796], [10.388, 5.841, 2.155], [9.037, 0.731, 0.074], [6.967, 6.168, 2.461], [0.871, 1.201, 6.6], [8.585, 0.031, 5.162], [5.474, 0.804, 3.782], [1.568, 2.617, 0.805], [0.917, 7.122, 7.738]], "La": [[9.203, 6.931, 5.547], [4.864, 1.674, 11.112], [9.94, 2.518, 3.135], [9.847, 9.982, 8.177], [1.277, 4.698, 4.965], [8.792, 7.403, 10.524], [6.422, 9.649, 1.211], [6.289, 8.407, 8.08], [5.244, 5.654, 10.704], [4.582, 5.983, 5.919]], "O": [[2.834, 8.958, 3.218], [3.605, 3.444, 7.056], [2.933, 1.057, 6.532], [1.872, 0.845, 2.115], [5.318, 1.716, 8.741], [7.219, 6.314, 9.063], [6.739, 7.255, 6.006], [4.52, 8.395, 6.034], [4.685, 7.526, 9.522], [5.768, 2.178, 2.352], [10.753, 8.621, 4.236], [0.498, 6.746, 5.742], [0.169, 3.815, 1.653], [8.507, 4.84, 6.525], [8.648, 2.43, 1.023], [4.577, 10.875, 2.334], [8.666, 6.736, 3.286], [0.955, 3.11, 7.085], [6.772, 3.718, 10.074], [6.961, 0.599, 10.73], [6.787, 7.311, 0.751], [9.827, 0.166, 3.528], [6.374, 4.763, 4.136], [7.015, 10.63, 3.637], [10.349, 4.763, 3.935], [7.802, 9.237, 9.463], [5.937, 7.911, 3.198], [11.078, 6.206, 11.135], [10.093, 7.814, 1.469], [8.664, 5.292, 1.209], [5.063, 10.631, 5.316], [2.875, 8.072, 0.74], [9.116, 0.835, 9.262], [6.403, 4.432, 1.357], [4.151, 9.98, 8.291], [2.569, 1.428, 10.584], [0.753, 9.591, 1.782], [6.005, 4.417, 7.344], [1.714, 7.807, 9.484], [11.111, 1.14, 0.092], [7.742, 2.594, 7.555], [4.563, 5.818, 2.136], [3.603, 4.054, 4.5], [5.561, 2.28, 5.403], [0.799, 0.288, 8.419], [8.172, 2.051, 4.712], [9.269, 4.355, 9.983], [0.846, 2.083, 4.573], [10.114, 7.687, 7.796], [3.549, 1.55, 4.062], [8.728, 10.238, 1.199], [1.855, 8.802, 6.765], [1.817, 10.07, 10.754], [4.377, 10.165, 0.007], [3.93, 4.083, 9.494], [1.749, 10.606, 4.949], [0.366, 5.339, 8.542], [1.198, 6.443, 2.458], [2.8, 6.749, 4.525], [3.383, 3.331, 1.377], [10.228, 0.303, 6.268], [7.502, 10.899, 7.071], [1.188, 3.687, 10.236], [2.54, 5.816, 7.306], [10.503, 9.126, 10.277], [8.284, 9.185, 5.279]]}}, "run_times": ["melt and quench on the learned potential PET-MAD-S 1.6 (with VASP's single points, to correct its pressure), 6 runs (98 to 103 atoms): 4,921 to 9,944 s each on 4 vCPUs (AMD EPYC, Intel Xeon).", "r²SCAN+rVV10 relaxation in VASP, 6 runs (98 to 103 atoms): 572 to 5,931 s each on 16 vCPUs (AMD EPYC, Intel Xeon).", "r²SCAN response to a field in VASP, 4 runs (98 to 103 atoms): 2,171 to 2,552 s each on 16 vCPUs (AMD EPYC, Intel Xeon).", "r²SCAN+rVV10 force constants in VASP, 4 runs (98 to 103 atoms): 1,109 to 1,394 s each on 16 vCPUs (AMD EPYC, Intel Xeon).", "r²SCAN+rVV10 elastic constants in VASP, 5 runs (98 to 103 atoms): 1,600 to 3,215 s each on 16 vCPUs (AMD EPYC, Intel Xeon).", "HSE06 levels in VASP, 4 runs (98 to 103 atoms): 255 to 431 s each on 16 vCPUs (AMD EPYC).", "r²SCAN optical spectrum in VASP, 4 runs (98 to 103 atoms): 577 to 1,321 s each on 16 vCPUs (AMD EPYC, Intel Xeon).", "r²SCAN+rVV10 elastic constants in VASP, with no result: 1,186 s on 16 vCPUs (Intel Xeon)."]}